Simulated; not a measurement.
{"formula": "NiPdSe2", "space_group": "P-1", "property": "relaxed structure and formation energy", "method": {"name": "r²SCAN", "program": "dft", "known_error": "On magnetic metals in our tests, it missed measured formation enthalpies by 0.08 eV per atom and volumes by 2% on average. Its competing phases and elements may have used any of our builds. Put on one zero, their energies agreed within 0.13 meV per atom in nine of ten, but about one magnetic run in fifty ended in another state."}, "notes": ["A learned potential took the relaxation's first steps, and DFT finished it. No distortion of lower symmetry was looked for, except any that an order of spins or orbitals brings, so the crystal may be unstable against one.", "The hull is built from a list of measured and predicted phases of these elements, in the same method. Most of those were relaxed by a learned potential and then loosely by DFT, which in a few left the potential's cell as it was.", "In our tests the cohesive energies of 22 transition metals missed by 0.4 eV per atom on average, and a compound carries its elements' errors in proportion.", "A label such as Pd1 counts that element's sites, in the structure's order.", "The formation energy is relative to ferromagnetic fcc Ni, fcc Pd (ferromagnetic in r²SCAN, unlike the real metal; the moments lower that metal by about 10 meV per Pd atom) and trigonal Se.", "Our list of phases has no other structure of this formula, so none was compared.", "r²SCAN can give a metal moments that are too large, or that the real one lacks, and can choose the wrong order."], "caution": "Some of these results are doubtful; see the notes after them.", "structure": {"cell": {"a": 5.145, "b": 5.456, "c": 6.353, "alpha": 87.32, "beta": 69.77, "gamma": 83.14}, "sites": [["Ni", "2i", 0.2339, 0.0837, 0.5211], ["Pd", "1a", 0, 0, 0], ["Pd", "1h", 0.5, 0.5, 0.5], ["Se", "2i", 0.027, 0.7206, 0.695], ["Se", "2i", 0.4489, 0.1653, 0.7828]], "relaxed_in": "r²SCAN", "before_relaxation": {"source": "a calculated one from the Alexandria database", "space_group": "P-1", "cell": {"a": 4.949, "b": 5.544, "c": 6.279, "alpha": 87.36, "beta": 72.03, "gamma": 85.82}, "sites": [["Ni", "2i", 0.225, 0.0759, 0.5316], ["Pd", "1a", 0, 0, 0], ["Pd", "1h", 0.5, 0.5, 0.5], ["Se", "2i", 0.0168, 0.7126, 0.6966], ["Se", "2i", 0.4708, 0.1619, 0.7784]]}}, "values": {"formation_energy_eV_per_atom": -0.264, "energy_above_hull_meV_per_atom": 105, "cohesive_energy_eV_per_atom": 3.72, "band_gap_eV": 0.0, "states_at_fermi_level_per_eV_per_atom": 0.07, "unenhanced_sommerfeld_coefficient_mJ_per_K2_per_mol_of_atoms": 0.16, "density_g_per_cm3": 6.46, "volume_Å3_per_atom": 20.76, "magnetic_order": "antiferromagnetic", "kind_of_order_is_decided_in_this_method": true, "net_moment_μB_per_formula_unit": 0.0, "dimensions_of_bonding": 3, "is_polar": false, "nearest_neighbours_Å": {"Ni–Se": 2.37, "Pd–Se": 2.47}, "neighbours": {"Ni": "4 Se (1 at 2.37, 1 at 2.38 and 2 at 2.40 Å), 2 Ni at 2.71 and 2.77 Å and 2 Pd at 2.76 and 2.90 Å", "Pd1": "4 Se (2 at 2.48 and 2 at 2.50 Å) and 2 Ni at 2.90 Å [PdSe₄ square, angles 86 to 94°]", "Pd2": "4 Se (2 at 2.47 and 2 at 2.50 Å) and 2 Ni at 2.76 Å", "Se1": "2 Ni at 2.37 and 2.40 Å and 2 Pd at 2.48 and 2.50 Å", "Se2": "2 Ni at 2.38 and 2.40 Å and 2 Pd at 2.47 and 2.50 Å"}, "lowest_mixture_of_other_formulas": [{"formula": "NiSe", "space_group": "P6_3/mmc", "share_of_atoms": 0.5, "formation_energy_eV_per_atom": -0.348, "structure_is_from": "the Materials Project"}, {"formula": "PdSe", "space_group": "P4_2/m", "share_of_atoms": 0.5, "formation_energy_eV_per_atom": -0.389, "structure_is_from": "the Materials Project"}], "energy_above_that_mixture_meV_per_atom": 105}, "notes_on_the_results": {"notes": ["The states at the Fermi level are averaged over about 0.1 eV. Its bands overlap so little that this average may be what gives it most of them, so they and the Sommerfeld coefficient are only rough.", "Through its 4 Se, Ni shares edges with 2 Ni and 2 Pd, and corners with 4 Pd. Through its 4 Se, each Pd shares edges with 2 Ni, and corners with 4 Ni and 4 Pd (Pd–Se–Pd 115 to 125°).", "It has no gap, as the valence and conduction bands overlap, by at least 0.06 eV.", "Its bands, in r²SCAN, touch or overlap only slightly, and that functional can close a real gap."]}, "run_times": {"relaxation_and_ground_state": ["The learned potential PET-OMat, first guess at the structure, which DFT may not use (8 atoms): 11 s on 4 vCPUs (AMD EPYC).", "r²SCAN single point, 8 runs (8 atoms): from 20 s (72 k-points, spin-polarised) to 22 s (240 k-points, light settings) on 4 vCPUs, summing to 2.8 min.", "r²SCAN single point, 29 runs: from 9 s (8 atoms, 240 k-points, spin-polarised, light settings) to 68 s (16 atoms, 288 k-points, spin-polarised) on 16 vCPUs, summing to 13 min.", "r²SCAN relaxation, 8 runs (spin-polarised): from 45 s (16 atoms, 144 k-points, 6 steps) to 1.8 min (16 atoms, 140 k-points, 6 steps) on 16 vCPUs, summing to 9.1 min.", "r²SCAN single point with band energies, 3 runs (16 atoms, 288 k-points, spin-polarised): from 55 s (bands at 15 k-points) to 2.5 min (bands at 406 k-points) on 16 vCPUs, summing to 4.3 min.", "Together these used 7.4 vCPU-hours."]}}